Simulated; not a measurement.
{"formula": "K3GdBr3Cl3", "space_group": "R3", "property": "band gap and magnetic moments under pressure", "method": {"name": "r²SCAN+rVV10, from cells of slightly less and more volume with the shape and atoms relaxed, at 0 K", "program": "dft", "known_error": "In our tests of r²SCAN on nine mostly stiff crystals without moments, the gap's dE/d ln V was on average 1.0 eV from the measured one and its dE/dP 7 meV per GPa, though a soft crystal's error per GPa can be many times that, and those tests say nothing of a magnet's slopes."}, "notes": ["The remaining notes are on the crystal's structure and ground state.", "The gap of a halide in r²SCAN+rVV10 is typically 25 to 35% too narrow, by our tests.", "r²SCAN+rVV10 can choose the wrong magnetic order, or give one to a crystal that really has none."], "caution": "The crystal's structure or ground state is in some doubt; see the notes after the results.", "structure": {"cell": {"a": 7.838, "c": 19.457}, "sites": [["K", "3a", 0, 0, 0], ["K", "3a", 0, 0, 0.2301], ["K", "3a", 0, 0, 0.501], ["Gd", "3a", 0, 0, 0.7081], ["Br", "9b", 0.006, 0.396, 0.4531], ["Cl", "9b", 0.0731, 0.685, 0.2907]], "relaxed_in": "r²SCAN+rVV10", "starting_structure": "a calculated one, made by putting other elements into a structure from the Materials Project or the Crystallography Open Database and relaxing it with the learned potential PET-OMat"}, "values": {"gap_slope_with_pressure_meV_per_GPa": 114, "gap_slope_with_log_volume_eV": -1.68, "least_direct_gap_slope_with_log_volume_eV": -1.76, "log_moment_slope_with_log_volume": 0.0, "hydrostatic_bulk_modulus_GPa": 14.8}, "ground_state": {"method": "r²SCAN+rVV10", "program": "dft", "energy_above_hull_meV_per_atom": 46, "band_gap_eV": 3.94, "magnetic_order": "ferromagnetic", "kind_of_order_is_decided_in_this_method": false}, "notes_on_the_results": {"notes": ["With 2% less and more volume (steps of 0.02 in ln V), and the shape and atoms relaxed, in the same magnetic order, the pressure changes by +0.30 and −0.29 GPa, which is a bulk modulus of 14.8 GPa. Each 1% of volume changes a by 0.09% and c by 0.82%.", "The r²SCAN+rVV10 gap changes by +34 meV when squeezed and by −34 meV when stretched, so dE/d ln V is −1.68 eV and dE/dP is 113.6 meV per GPa.", "The least direct gap changes by +35 meV when squeezed and by −35 meV when stretched, so its dE/d ln V is −1.76 eV and its dE/dP is 118.5 meV per GPa.", "The integral of the spin density's size, which is 0.71 μB per atom, changes by −0.01% when squeezed and by +0.01% when stretched, so d ln m/d ln V is 0.00. The net moment doesn't change.", "The remaining notes are on the crystal's structure and ground state.", "The magnetic order is undecided, since the lowest states are too close to rank with confidence. The spins lie 7.8 Å or more apart and hardly couple, so they would be paramagnetic at all but the lowest temperatures."]}, "run_times": {"this_property": ["r²SCAN+rVV10 relaxation in a fixed cell, 7 runs (10 atoms, 5×5×5 k-mesh, spin-polarised): from 15 s (1 step) to 71 s (3 steps) on 16 vCPUs (Intel Xeon), summing to 4.6 min.", "r²SCAN+rVV10 single point with band energies, 3 runs (10 atoms, 5×5×5 k-mesh, bands at 18 k-points, spin-polarised): 15 to 37 s each on 16 vCPUs (Intel Xeon), summing to 74 s.", "Together these used 93 vCPU-minutes."]}}